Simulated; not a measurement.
{"formula": "CeNi2Al3", "space_group": "P6/mmm", "property": "relaxed structure and ground state", "method": {"name": "PBE0", "program": "dft", "in_general": "The crystal is relaxed with density functional theory in a plane-wave PAW code, using PBE0, a hybrid functional with a quarter of exact exchange, with spin. DFT starts from a learned potential's guess (PET-MAD or PET-OMat) where that lies near the starting structure, and from the starting structure too where the guess goes far. A few collinear magnetic orders are tried wherever a moment survives, and the relaxation keeps the starting symmetry unless such an order lowers it. All this is at 0 K, for perfectly ordered crystals, without zero-point energy, spin–orbit coupling, a Hubbard U or long-range dispersion forces. Here r²SCAN relaxes each crystal first and searches its magnetic orders. PBE0 then relaxes it again on a coarser k-mesh, and its energy is corrected to the usual mesh by the change that r²SCAN shows between the two. In HSE06, where we tested it, that leaves an error of about 2 meV per atom in an insulator, and up to 20 in a metal. Where both functionals give a crystal no moments and a gap of over 0.15 eV, and r²SCAN shows that the coarser mesh displaces its structure, that is corrected in the same way.", "caveats": ["Elemental Ni's magnetic order and energy are in doubt, since its d orbitals have several states. In our tests in HSE06, a ferromagnet of lower symmetry lay 0.05 eV per atom below the cubic one that was compared.", "Elemental Ce has several states of the f electrons in PBE0, and we haven't checked that the lowest is found. So a formation energy is less sure than usual."]}, "notes": ["Ce's 4f electrons are in the valence. Functionals often place such levels poorly, and we haven't tested PBE0 on them.", "PBE0 began from r²SCAN's result, and ran on a coarser k-mesh. Its energy is corrected to the usual mesh by the change that r²SCAN shows between the two, which in a metal leaves it uncertain by 5 to 20 meV per atom.", "Elemental Ni's magnetic order and energy are in doubt, since its d orbitals have several states. In our tests in HSE06, a ferromagnet of lower symmetry lay 0.05 eV per atom below the cubic one that was compared.", "Elemental Ce has several states of the f electrons in PBE0, and we haven't checked that the lowest is found. So a formation energy is less sure than usual."], "structure": {"cell": {"a": 5.343, "c": 4.01}, "sites": [["Ce", "1a", 0, 0, 0], ["Ni", "2c", "1/3", "2/3", 0], ["Al", "3g", 0.5, 0, 0.5]], "relaxed_in": "PBE0", "starting_structure": "a calculated one from the Materials Project", "before_relaxation": {"space_group": "P6/mmm", "cell": {"a": 5.25, "c": 4.016}, "sites": [["Ce", "1a", 0, 0, 0], ["Ni", "2c", "1/3", "2/3", 0], ["Al", "3g", 0.5, 0, 0.5]]}}, "values": {"volume_Å3_per_atom": 16.52, "density_g_per_cm3": 5.67, "formation_energy_eV_per_atom": -0.679, "band_gap_eV": 0.0, "magnetic_order": "ferromagnetic", "net_spin_moment_μB_per_formula_unit": 0.98, "largest_atomic_spin_moment_μB": 0.98}, "notes_on_the_results": {"notes": ["Relaxed CeNi₂Al₃: space group P6/mmm, 6 atoms in the primitive cell, 16.52 Å³ per atom, 5.67 g/cm³", "Neighbours: Ce has 6 Ni at 3.08 Å and 12 Al at 3.34 Å. Ni has 6 Al at 2.53 Å, 3 Ce at 3.08 Å and 3 Ni at 3.08 Å. Al has 4 Ni at 2.53 Å, 4 Al at 2.67 Å and 4 Ce at 3.34 Å [icosahedron].", "Formation energy: −0.679 eV per atom, from double hcp Ce (space group P6_3/mmc, ferromagnetic in the lowest state that our search found in PBE0; PBE0 puts this form 16 meV per atom lower than fcc Ce), fcc Ni (space group Fm-3m, antiferromagnetic in the lowest state that our search found in PBE0, unlike the real metal) and fcc Al (space group Fm-3m).", "Magnetism: undecided, since PBE0 can't rank its best parallel and opposed orders. The results here are for the one that is ferromagnetic, with a net moment of 0.98 μB per formula unit (μ₀M = 0.115 T). The moments within atomic spheres, whose radii are about 0.4 of each atom's shortest bond and so grow with it, are Ce 0.98, Ni −0.05 μB. r²SCAN searched the magnetic orders from five collinear starts, and its best with opposed spins was then relaxed in PBE0 too. In PBE0 that lies 5.8 meV per Ce above parallel spins, give or take 120 on these k-meshes, which is too little to rank them. In r²SCAN itself, the best order with opposed spins lies 15.3 meV per Ce below parallel spins.", "The d or f electrons can settle in several states. Started with a U on them, they end 99 meV per atom lower than from the usual start, before PBE0 moves any atom, and that state is given. The U itself isn't in the result.", "r²SCAN had relaxed the crystal to 16.11 Å³ per atom.", "Band gap (PBE0): none, so it is a metal."]}, "run_times": {"this_calculation": ["r²SCAN single point, 15 runs: from 4 s (6 atoms, 441 k-points, light settings) to 2.6 min (6 atoms, 864 k-points, spin-polarised) on 4 vCPUs (AMD EPYC), summing to 9.7 min.", "r²SCAN single point, 4 runs (12 atoms, spin-polarised): from 25 s (432 k-points) to 2.1 min (600 k-points) on 16 vCPUs, summing to 4.0 min.", "r²SCAN relaxation (6 atoms, 441 k-points, spin-polarised, 3 steps): 35 s on 4 vCPUs (AMD EPYC).", "r²SCAN relaxation, 2 runs (spin-polarised, 4 steps): 45 s (6 atoms, 1,200 k-points) and 78 s (12 atoms, 600 k-points) on 16 vCPUs.", "PBE0 single point, 4 runs (spin-polarised): from 2.1 min (6 atoms, 6×6×6 k-mesh) to 35 min (12 atoms, 108 k-points) on 16 vCPUs (AMD EPYC), summing to 46 min.", "PBEsol+U single point, 5 runs (spin-polarised): from 4 s (6 atoms, 36 k-points) to 34 s (12 atoms, 18 k-points) on 4 vCPUs (AMD EPYC), summing to 57 s.", "PBEsol+U search for the lowest filling of the orbitals, 2 runs (spin-polarised, light settings): 4 s (6 atoms, 36 k-points) and 25 s (12 atoms, 18 k-points) on 4 vCPUs (AMD EPYC).", "PBE0 relaxation, 2 runs (spin-polarised, 4 steps): 12 min (6 atoms, 6×6×6 k-mesh) and 14 min (12 atoms, 108 k-points) on 16 vCPUs.", "Together these used 21 vCPU-hours."]}}